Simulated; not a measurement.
{"step": "Ni(CH3N(CH3)CH2C(CH3)O)(dmap)* → Ni(dmap)* + CH3N(CH3)CH2C(CH3)O*", "abbreviations": {"dmap": "1-dimethylamino-2-propoxide, C5H12NO"}, "face": "NiSi(010)", "about": "Part of a network of reactions for the thermal atomic layer deposition of NiSi on itself. The slab was cut from the crystal at rev-vdW-DF2's lattice (a = 5.156, b = 3.364, c = 5.600 Å), and is 6.7 Å thick, with its lowest 40% of atoms held and Ni and Si outermost. In rev-vdW-DF2 its surface energy is 16% above that of the lowest face that was tried, (111), at chemical potentials midway between those of the film's equilibria with its two neighbouring solids. In rev-vdW-DF2's tests of this slab with Cl, CO and an adatom, a finer k-mesh than the energies' moved an energy of adsorption by up to 0.01 eV (0.9%), a wider cell (where the site was the same) by 0.05 eV (3.9%), and more held layers by 0.03 eV (2.3%), where the percentages are of those energies' mean size. Large adsorbates in the wide cell also shift the top atoms sideways, by up to 0.5 Å, which those tests don't cover. ", "method": "Plane-wave PAW DFT in our DFT code. rev-vdW-DF2 made the structures and vibrations, from starts that learned potentials proposed, and r²SCAN+rVV10, optB88-vdW and RPBE are single points on those structures. optB88-vdW is close kin to rev-vdW-DF2, so their agreement shows little, and RPBE has no dispersion, so it binds large fragments too weakly. A star marks what is adsorbed. Each fragment is alone in its cell on a clean face, where a film that grows is crowded and rough. Energies are electronic, with no zero-point energy unless they say so. The slab is Ni60Si60, with its lowest 48 atoms held, in a cell of 1.73 nm² by 25 Å, with a dipole correction. Its k-mesh is 2×2 shifted for structures and 3×3 shifted for energies, which are extrapolated from a Gaussian smearing of 0.2 eV. Each energy had a search for lower electronic states. rev-vdW-DF2's also tested for a magnet, and the other methods have spin only where it found one. Wavenumbers are with the slab held still, so by the reduced mass the stretch of a bond to one of its atoms is too low, by up to about half where that atom is much the lighter. Reactants and products are each at their lowest found, and apart, from runs that aren't among those timed here. Atoms count as bonded within 1.22 times the sum of their covalent radii plus 0.1 Å, and hollows of different stacking aren't told apart.", "search": "The learned potential PET-MAD began 32 scans, and refined the lowest, which it also tried at 24 other places. Another learned potential climbed from 32 copies of the lowest tops. DFT tried 2 of the lowest paths, and a lower one may exist. Moves between sites and conformers are taken to be faster than the step. One calculator jumped between all these structures, which is the likely cause of any warning on its trajectory's energy.", "known_errors": ["Against 15 barriers of small molecules on Ru, Rh, Ir and NiAl, derived from measurements (three are those of functionals that match molecular beams, one of them RPBE), the mean absolute error was 0.41 eV (46% of the mean size) in rev-vdW-DF2, 0.50 (55%) in r²SCAN+rVV10, 0.35 (39%) in optB88-vdW and 0.16 (18%) in RPBE. On average rev-vdW-DF2 put the 7 from the gas 0.56 eV (77%) too low, the 5 splittings on the surface 0.29 eV (31%) too low and the 3 recombinations 0.28 eV (22%) too high. In rev-vdW-DF2, 29 differences between them of over 0.2 eV (0.87 on average) were 58% off, and 86% had the right sign. So rev-vdW-DF2 missed our pass mark (0.2 eV and 25%, with differences under 50% off and 85% right in sign). RPBE met it. Trends between faces are barely tested. No measured case had a halogen, a precursor or a large ligand, or was on Mo or a silicide.", "In all 26 whole reactions that were checked against tabulated enthalpies (of metal halides, carbonyls and RuO₄), all four methods put the way from the gaseous precursor to the film too far uphill, by a mean 1.6 to 1.9 eV a molecule (47% to 57% of the mean size). Their spread doesn't show this error, and how it's shared among the steps is unknown.", "A random 162 steps were searched again on PET-MAD alone, about three times as hard and from another seed. In rev-vdW-DF2 its top was over 0.1 eV lower (about 14% of a typical barrier) in 24, and that much higher in 11. Only 10 of the lower ones were converged saddles that lead to the products, and those were at most 0.5 eV lower.", "As a test of the program alone, VASP made r²SCAN+rVV10 single points on the same structures for 1099 steps of smaller fragments without spin. Its barriers differed from our DFT code's by a mean 0.004 eV (0.6% of their mean size), and by at most 0.03."], "outcome": "The top is a saddle that was converged on DFT's forces, with a negative curvature along its mode. DFT relaxations from its two sides gave the structures before and after it. Those could stop at 0.05 eV/Å, so either may be a shelf and no true minimum. The Ni–O distance is already 2.27 Å in the minimum before this saddle, which is past what counts as a bond. ", "top_above_the_reactants_eV": {"r²SCAN+rVV10": 0.45, "optB88-vdW": 0.48}, "reaction_energy_eV": {"rev-vdW-DF2": -2.19, "r²SCAN+rVV10": -2.47, "optB88-vdW": -2.1, "signs": "agree"}, "rates": {"about": "By transition-state theory, at kT/h over the highest in free energy of the top and the two sides, with no tunnelling, diffusion or count of equivalent paths. Where two fragments meet, a constant is per site, and is to be multiplied by both coverages. The adsorbate's atoms vibrate harmonically on a rigid slab, with imaginary modes and those under 50 cm⁻¹ raised to that, which understates the entropy of what is loosely bound.", "°C": [200, 300, 400], "forward": {"rev-vdW-DF2_zero_point_change_to_the_top_eV": -0.02, "rev-vdW-DF2_prefactor_over_the_top_at_300_°C_per_s": "5.5e+13", "log10_rate_constant_per_s": {"rev-vdW-DF2": [9.9, 10.6, 11.1], "r²SCAN+rVV10": [9.1, 10.0, 10.6], "optB88-vdW": [8.8, 9.7, 10.3], "RPBE": [13.0, 13.1, 13.1], "range": [4.2, 3.4, 2.8], "range_without_RPBE": [1.1, 0.9, 0.8]}}, "backward": {"rev-vdW-DF2_zero_point_change_to_the_top_eV": -0.09, "rev-vdW-DF2_prefactor_over_the_top_at_300_°C_per_s": "1.5e+14", "log10_rate_constant_per_s": {"rev-vdW-DF2": [-12.4, -7.7, -4.3], "r²SCAN+rVV10": [-16.2, -10.8, -7.0], "optB88-vdW": [-12.5, -7.8, -4.4], "RPBE": [-5.5, -2.1, 0.3], "range": [10.7, 8.7, 7.3], "range_without_RPBE": [3.8, 3.1, 2.7]}}}, "in_rev-vdW-DF2": {"apart": {"Ni(CH3N(CH3)CH2C(CH3)O)(dmap)*": "Ni to 1 Si; O to 1 Si (×2); N to 1 Ni", "Ni(dmap)*": "Ni to 4 Ni and 3 Si; O to 1 Si", "CH3N(CH3)CH2C(CH3)O*": "C to 1 Si; O to 1 Si; N to 1 Ni"}, "along_the_path": {"before": {"eV_against_the_top_on_the_structures_mesh": -0.12, "parting_Ni1–O26_Å": 2.27, "bonded": "Ni to 2 Ni and 2 Si; O to 1 Si (×2); C to 1 Ni"}, "top": {"eV_against_the_top_on_the_structures_mesh": 0.0, "parting_Ni1–O26_Å": 2.86, "bonded": "Ni to 2 Ni and 4 Si; O to 1 Si (×2); C to 1 Ni"}, "after": {"eV_against_the_top_on_the_structures_mesh": -0.19, "parting_Ni1–O26_Å": 3.09, "bonded": "Ni to 3 Ni and 3 Si; O to 1 Si (×2); C to 1 Ni"}}, "at_the_top": {"bonds_to_the_slab_Å": {"Ni1–Si(s)": [2.3, 2.39, 2.52, 2.84], "Ni1–Ni(s)": [2.42, 2.5], "O8–Si(s)": [1.69], "C25–Ni(s)": [2.03], "O26–Si(s)": [1.7]}, "own_bonds_Å": {"C2–C6": 1.52, "C6–O8": 1.44, "C6–C9": 1.52, "Ni1–N12": 2.11, "C9–N12": 1.49, "N12–C13": 1.48, "N12–C17": 1.49, "C21–C25": 1.52, "C25–O26": 1.46, "C25–C27": 1.53, "C27–N30": 1.47, "N30–C31": 1.45, "N30–C35": 1.45}, "bader_charge_e": -1.63, "bader_charges_e": {"Ni1": 0.06, "C2": 0.03, "C6": 0.49, "O8": -1.34, "C9": 0.29, "N12": -0.93, "C13": 0.28, "C17": 0.28, "C21": 0.02, "C25": 0.28, "O26": -1.29, "C27": 0.33, "N30": -0.96, "C31": 0.34, "C35": 0.35}, "work_function_eV": {"clean": 5.02, "with_it": 3.89}, "d_band_centre_of_the_bonded_atoms_when_clean_eV": -1.94, "largest_move_of_a_slab_atom_Å": 0.89, "wavenumbers_cm-1": "28 45 51 61 71 82 92 100 111 116 137 160 162 176 185 208 213 223 230 247 252 265 287 301 314 334 338 347 351 401 411 427 451 454 496 514 560 605 677 742 823 825 873 876 880 910 939 979 993 1004 1011 1036 1050 1052 1069 1081 1083 1111 1116 1133 1157 1168 1186 1217 1249 1268 1296 1301 1305 1321 1327 1355 1367 1383 1388 1392 1394 1403 1422 1425 1427 1430 1431 1434 1436 1442 1442 1445 1450 1455 1456 2803 2814 2837 2861 2877 2879 2883 2894 2910 2925 2943 2952 2957 2963 2996 3006 3009 3011 3013 3015 3025 3033 3079", "structure_Å": "Ni1 0.00 0.00 0.74; C2 -2.33 -2.83 3.67; H3 -1.54 -3.57 3.84; H4 -3.16 -3.31 3.13; H5 -2.71 -2.48 4.64; C6 -1.81 -1.66 2.84; H7 -2.64 -0.95 2.66; O8 -1.32 -2.14 1.59; C9 -0.64 -0.95 3.51; H10 0.23 -1.62 3.50; H11 -0.89 -0.71 4.57; N12 -0.25 0.31 2.81; C13 -1.26 1.36 3.09; H14 -2.24 1.07 2.70; H15 -0.95 2.29 2.59; H16 -1.33 1.54 4.18; C17 1.04 0.77 3.40; H18 1.32 1.73 2.94; H19 1.81 0.03 3.20; H20 0.93 0.92 4.49; C21 4.25 -1.25 2.61; H22 3.81 -1.01 3.60; H23 4.29 -0.30 2.04; H24 5.28 -1.62 2.76; C25 3.38 -2.28 1.91; O26 2.05 -1.71 1.77; C27 3.27 -3.58 2.73; H28 2.67 -4.31 2.15; H29 4.28 -4.02 2.83; N30 2.66 -3.37 4.04; C31 1.40 -4.09 4.19; H32 1.55 -5.19 4.24; H33 0.74 -3.87 3.34; H34 0.89 -3.78 5.12; C35 3.56 -3.62 5.15; H36 3.08 -3.34 6.10; H37 4.48 -3.02 5.04; H38 3.86 -4.70 5.22; Si(s) -1.16 0.14 -1.34; Ni(s) 1.16 -0.02 -1.47; Si(s) -2.05 -1.86 0.09; Si(s) 1.14 1.85 -0.03; Si(s) 1.64 -1.81 0.13; Ni(s) -1.19 2.03 0.15; Ni(s) 3.99 -2.73 0.03"}}, "notes": ["Whatever has over nine atoms other than H is in a wider cell than the rest. Each energy is taken against its own cell's clean slab.", "In RPBE the top lies below the reactants or the products, so the barrier is only the rise to the higher of those."], "doubts": ["Some of these results are doubtful; see the notes after them."], "notes_on_the_results": {"doubts": ["On a rigid slab the saddle has no imaginary mode, so its lowest one is left out of the rates.", "The top moves distant atoms of the slab by up to 0.41 Å, so its energy may include a change of the face itself."]}, "run_times": ["a search for a fragment's poses with the learned potential PET-MAD (158 atoms): 2,028 s on 16 vCPUs (AMD EPYC).", "a search for a step's saddles with the learned potential PET-MAD (158 atoms): 1,885 s on 16 vCPUs (AMD EPYC).", "rev-vdW-DF2 search for a saddle and its ends in our DFT code, with the learned potential PET-MAD choosing the steps, 3 runs (158 atoms): 534 to 5,368 s each on 16 vCPUs (AMD EPYC).", "rev-vdW-DF2 relaxation of a slab in our DFT code (120 atoms): 128 s on 16 vCPUs (Intel Xeon).", "rev-vdW-DF2 single point on a slab in our DFT code, with a search for lower electronic states, 3 runs (120 to 158 atoms): 95 to 746 s each on 16 vCPUs (AMD EPYC, Intel Xeon).", "r²SCAN+rVV10 single point on a slab in our DFT code, with a search for lower electronic states, 2 runs (120 to 158 atoms): 472 to 603 s each on 16 vCPUs (Intel Xeon).", "optB88-vdW single point on a slab in our DFT code, with a search for lower electronic states, 2 runs (120 to 158 atoms): 124 to 181 s each on 16 vCPUs (AMD EPYC).", "RPBE single point on a slab in our DFT code, with a search for lower electronic states, 2 runs (120 to 158 atoms): 91 to 119 s each on 16 vCPUs (AMD EPYC, Intel Xeon).", "searches for saddles and their ends with a learned potential, and not DFT (158 atoms): 54 s on one shared H100.", "rev-vdW-DF2 force constants of an adsorbate by finite differences in our DFT code, 7 runs (158 atoms): 1,407 to 3,917 s each on 16 vCPUs (AMD EPYC, Intel Xeon)."]}